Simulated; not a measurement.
{"formula": "NbPt8Ga2", "space_group": "C2/m", "property": "electric field gradients and quadrupole couplings", "method": {"name": "r²SCAN", "program": "dft", "known_error": "These runs use's own PAW data, which differ from the ground state's."}, "notes": ["The gradients are for atoms at rest. Vzz is the tensor's principal value of largest size. A coupling is the size of eQVzz/h, for the isotope's tabulated quadrupole moment Q (Stone, IAEA, INDC(NDS)-0833, 2021). A site's number counts its element's sites in the structure's order.", "Spin–orbit coupling is left out, which can move the gradients at and beside Pt. In our tests it moved some heavy elements' by next to nothing, and Bi's in Bi₂Se₃ by over half."], "caution": "Some of these results are doubtful; see the notes after them.", "values": {"sites": {"Nb": {"Vzz_1e21_V_per_m2": -2.78, "asymmetry": 0.57, "isotope": "93Nb", "quadrupole_coupling_size_MHz": 21.5, "highest_NQR_line_MHz": 3.49}, "Pt1": {"Vzz_1e21_V_per_m2": 10.3, "asymmetry": 0.58, "Vzz_axis": "at 56° to its shortest bond (to Ga)"}, "Pt2": {"Vzz_1e21_V_per_m2": 5.78, "asymmetry": 0.59, "Vzz_axis": "at 78° to its shortest bond (to Ga)"}, "Pt3": {"Vzz_1e21_V_per_m2": -16.5, "asymmetry": 0.87, "Vzz_axis": "at 37° to its shortest bond (to Ga)"}, "Pt4": {"Vzz_1e21_V_per_m2": -5.52, "asymmetry": 0.49, "Vzz_axis": "at 46° to its shortest bond (to Ga)"}, "Ga": {"Vzz_1e21_V_per_m2": 4.91, "asymmetry": 0.62, "isotope": "69Ga", "quadrupole_coupling_size_MHz": 20.3, "highest_NQR_line_MHz": 10.8}}}, "structure": {"cell": {"a": 14.106, "b": 4.017, "c": 6.379, "beta": 111.11}, "sites": [["Nb", "2a", 0, 0, 0], ["Pt", "4i", 0.1081, 0, 0.458], ["Pt", "4i", 0.1788, 0, 0.9321], ["Pt", "4i", 0.3552, 0, 0.8013], ["Pt", "4i", 0.4601, 0, 0.2718], ["Ga", "4i", 0.2874, 0, 0.347]], "relaxed_in": "r²SCAN", "starting_structure": "a calculated one from the Alexandria database"}, "ground_state": {"method": "r²SCAN", "program": "dft", "energy_above_hull_meV_per_atom": 69, "magnetic_order": "none"}, "notes_on_the_results": {"notes": ["By Löwdin's projections in the DFT code, Pt1's d orbitals hold 9.03 electrons, and dxy + dx²−y² − (dxz + dyz)/2 − dz² is −0.03, with z along the axis of Vzz; Pt2's d orbitals hold 8.96 electrons, and dxy + dx²−y² − (dxz + dyz)/2 − dz² is +0.04, with z along the axis of Vzz; Pt3's d orbitals hold 9.00 electrons, and dxy + dx²−y² − (dxz + dyz)/2 − dz² is −0.03, with z along the axis of Vzz. These counts move charge from anions to cations, so they compare only between sites with like neighbours, and to about 0.03 electron. A positive imbalance makes Vzz more positive, but uneven p orbitals, which aren't counted, often outweigh it.", "The gradient at Pt1, Pt2, Pt3 and Pt4 is what is left of large parts that cancel.", "At Nb and Ga, a coarser mesh of k-points may change the gradient by up to a quarter, or by 0.04 × 10²¹ V/m² where it is small.", "We haven't compared a gradient at Pt1, Pt2, Pt3 and Pt4 with measurement, so the known error doesn't cover it.", "Where the asymmetry is near 1, Vzz's sign and axis say little."]}, "run_times": {"this_property": ["r²SCAN single point with electric field gradients (11 atoms, 1,250 k-points): 29 s on 16 vCPUs (Intel Xeon).", "r²SCAN single point with electric field gradients on a coarser k-mesh as a check (11 atoms, 540 k-points): 2.0 min on 4 vCPUs (Intel Xeon).", "r²SCAN single point (11 atoms, 540 k-points): 29 s on 16 vCPUs (Intel Xeon).", "Together these used 24 vCPU-minutes."]}}